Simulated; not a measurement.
{"formula": "RbGdCdS3", "space_group": "Cmcm", "property": "magnetic ground state among collinear orders", "method": {"name": "r²SCAN+rVV10", "program": "dft", "known_error": "On compounds whose moments are Gd's in our tests, it told rightly whether a magnet has a net moment or is an antiferromagnet in 74 of 88, and gave a net moment to 14 of the 68 antiferromagnets. Its competing phases and elements may have used any of our builds. Put on one zero, their energies agreed within 0.13 meV per atom in nine of ten, but about one magnetic run in fifty ended in another state."}, "notes": ["The moments are spins alone, and a site's is that within a sphere whose radius is about 0.4 of its atom's shortest bond.", "The gap in r²SCAN+rVV10 is typically 20 to 30% too narrow, by our tests."], "caution": "Some of these results are doubtful; see the notes after them.", "values": {"magnetic_order": "antiferromagnetic", "kind_of_order_is_decided_in_this_method": true, "net_moment_μB_per_formula_unit": 0.0, "site_moments_μB": {"Gd": [6.96, -6.96]}, "list_of_orders": [{"order": "the ground state's order (spins opposed in all of the Gd–Gd pairs at 4.14 Å, all at 5.38 Å and half at 7.57 Å)", "energy_meV_per_magnetic_atom": -2.4}, {"order": "spins opposed in all of the Gd–Gd pairs at 4.14 Å, half at 5.38 Å and half at 7.57 Å", "energy_meV_per_magnetic_atom": -2.1}, {"order": "spins opposed in all of the Gd–Gd pairs at 4.14 Å, none at 5.38 Å and half at 7.57 Å", "energy_meV_per_magnetic_atom": -1.7}, {"order": "spins opposed in none of the Gd–Gd pairs at 4.14 Å, all at 5.38 Å and all at 7.57 Å", "energy_meV_per_magnetic_atom": -0.8}, {"order": "parallel spins", "energy_meV_per_magnetic_atom": 0}]}, "structure": {"cell": {"a": 4.136, "b": 14.574, "c": 10.766}, "sites": [["Rb", "4c", 0, 0.2598, 0.25], ["Gd", "4a", 0, 0, 0], ["Cd", "4c", 0, 0.5428, 0.25], ["S", "4c", 0, 0.9386, 0.25], ["S", "8f", 0, 0.3757, 0.5485]], "relaxed_in": "r²SCAN+rVV10", "starting_structure": "a calculated one from the Alexandria database"}, "ground_state": {"method": "r²SCAN+rVV10", "program": "dft", "energy_above_hull_meV_per_atom": 40}, "notes_on_the_results": {"notes": ["By their coarse meshes of k-points, the list's energies can be several meV off.", "Spins are opposed in all of the Gd–Gd pairs at 4.14 Å and in all at 5.38 Å. The spins form alternating (112) layers, 3.2 Å apart. The pairs that S bridges at over 140° are Gd–S–Gd at 5.38 Å (143°), all opposed.", "This is the lowest state found from nine collinear starts. The list's distances and energies, per Gd, are from rougher runs with fewer k-points, on the structure relaxed from parallel spins. With the full k-points, and relaxed only where that promised a gain, this state lies 2.2 meV per Gd below parallel spins. Relaxing this order promised next to no gain, so its structure is the one to which the parallel start relaxed. The list leaves out further states, from −0.7 up."]}}